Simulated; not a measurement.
{"formula": "RbBaTaO4", "space_group": "P2_1/m", "property": "spin–orbit splittings at the band edges", "method": {"name": "r²SCAN with spin–orbit coupling", "program": "dft", "known_error": "In our tests on 11 semiconductors with no atom heavier than tellurium, r²SCAN's split-off energies were typically 5% under the measured ones (in Carrier and Wei, arXiv:cond-mat/0403409), while its gaps are usually too narrow, and its spin splittings have had only one test against measurement (Sakano et al., arXiv:1205.3005)."}, "notes": ["The bands, and so the gap, were made self-consistent with spin–orbit coupling, with no atom moved.", "The crystal has an inversion, which with time reversal keeps every level twofold, so no band's spins are split.", "Coordinates of k are in the reciprocal axes of the conventional cell.", "The remaining notes are on the crystal's structure and ground state.", "In a wide-gap oxide of Ti, V, Nb, Ta, Mo or W, the gap in r²SCAN+rVV10 is typically 0 to 15% below the measured edge of absorption, by our tests."], "values": {"r²SCAN_gap_without_the_coupling_eV": 4.4, "r²SCAN_gap_with_the_coupling_eV": 4.39, "valence_top_at": "zone-boundary point k = (0, 0, 0.5)", "conduction_bottom_at": "Γ", "valence_spin_splitting_meV": 0, "valence_spin_splitting_coefficient_α_eV_Å": 0, "conduction_spin_splitting_meV": 0, "conduction_spin_splitting_coefficient_α_eV_Å": 0}, "structure": {"cell": {"a": 6.918, "b": 6.257, "c": 8.109, "beta": 90.04}, "sites": [["Rb", "2e", 0.1098, 0.25, 0.3652], ["Ba", "2e", 0.3108, 0.25, 0.9109], ["Ta", "2e", 0.812, 0.25, 0.8576], ["O", "2e", 0.9336, 0.25, 0.059], ["O", "2e", 1.0053, 0.25, 0.6984], ["O", "4f", 0.3542, 0.5178, 0.1566]], "relaxed_in": "r²SCAN+rVV10", "starting_structure": "a calculated one from the Alexandria database"}, "ground_state": {"method": "r²SCAN+rVV10", "program": "dft", "energy_above_hull_meV_per_atom": 145, "magnetic_order": "none"}, "notes_on_the_results": {"notes": ["Without the coupling, neither edge is a threefold level that lies clear of the other bands, so no split-off energy is given."]}, "run_times": {"this_property": ["r²SCAN single point (14 atoms, 36 k-points): 16 s on 4 vCPUs (Intel Xeon).", "r²SCAN single point (14 atoms, 120 k-points): 7 s on 16 vCPUs (Intel Xeon).", "r²SCAN single point with band energies (14 atoms, 36 k-points, bands at 84 k-points): 11 s on 16 vCPUs (Intel Xeon).", "r²SCAN single point with band energies (14 atoms, 36 k-points, bands at 22 k-points): 20 s on 4 vCPUs (Intel Xeon).", "r²SCAN+SOC single point with band energies (14 atoms, 36 k-points, with a search for the band edges over many further k-points): 12 s on 16 vCPUs (Intel Xeon).", "Together these used 10 vCPU-minutes."]}}